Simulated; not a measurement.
{"formula": "NaClF2", "space_group": "P6_3/mmc", "property": "band gap", "method": {"name": "HSE06, without phonons or spin–orbit coupling, but for the values that name the coupling", "program": "dft"}, "structure": {"cell": {"a": 3.684, "c": 11.413}, "sites": [["Na", "2a", 0, 0, 0], ["Cl", "2c", "1/3", "2/3", 0.25], ["F", "4f", "1/3", "2/3", 0.0849]], "relaxed_in": "r²SCAN", "starting_structure": "a calculated one from the Alexandria database"}, "values": {"band_gap_eV": 4.2, "gap_type": "direct", "valence_top_at": "Γ", "conduction_bottom_at": "Γ", "least_direct_gap_eV": 4.2, "band_gap_with_spin_orbit_eV": 4.16}, "ground_state": {"method": "r²SCAN", "program": "dft", "energy_above_hull_meV_per_atom": 9, "band_gap_eV": 2.79, "magnetic_order": "none"}, "notes_on_the_results": {"notes": ["The gap with spin–orbit coupling is HSE06's, less the 0.04 eV that the coupling takes from the gap in r²SCAN on this structure."], "on_the_method": {"known_error": "In our tests on ten ionic halides to which it gave 4 to 6 eV, HSE06 was 1.1 to 2.6 eV narrower than the measured band gap."}}, "run_times": {"this_property": ["HSE06 single point (8 atoms, 72 k-points): 9 s on 16 vCPUs (Intel Xeon).", "r²SCAN+SOC single point with band energies (8 atoms, 72 k-points, with a search for the band edges over many further k-points): 7 s on 16 vCPUs (Intel Xeon).", "Together these used 4.3 vCPU-minutes.", "Of these, the runs added for a study of the band edges with spin–orbit coupling (methods run: r²SCAN+SOC) used 1.9 vCPU-minutes.", "A calculation may also rest on runs that weren't added for it."]}}